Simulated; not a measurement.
{"formula": "C26H34N4O6S2", "space_group": "P-1", "property": "effective masses", "method": {"name": "r²SCAN+rVV10 without spin–orbit coupling or phonons, as the bare bands' conductivity masses, averaged over each edge's carriers at 300 K", "program": "The DFT code and BoltzTraP2 26.3.1"}, "notes": ["A carrier's mass is the harmonic mean over directions.", "The distance to the next band is the least at one k-point, among the states within 0.1 eV of the edge.", "Values are capped at 50 mₑ. A heavier mass is only rough, and the interpolation's noise can make it far too light.", "Coordinates of k are in the reciprocal axes of the conventional cell.", "The remaining notes are on the crystal's structure and ground state.", "In a crystal of molecules, the gap in r²SCAN+rVV10 was typically 35 to 45% narrower than by G₀W₀ in our tests."], "structure": {"cell": {"a": 7.159, "b": 10.482, "c": 10.336, "alpha": 108.04, "beta": 103.17, "gamma": 108.34}, "sites": [["C", "2i", 0.0066, 0.0329, 0.3527], ["C", "2i", 0.0127, 0.4314, 0.8186], ["C", "2i", 0.0603, 0.7462, 0.5645], ["C", "2i", 0.052, 0.6959, 0.9006], ["C", "2i", 0.0639, 0.954, 0.998], ["C", "2i", 0.0703, 0.2088, 0.099], ["C", "2i", 0.0868, 0.4658, 0.1985], ["C", "2i", 0.1311, 0.8958, 0.6443], ["C", "2i", 0.1548, 0.3352, 0.5172], ["C", "2i", 0.2205, 0.1164, 0.4341], ["C", "2i", 0.2943, 0.1627, 0.7945], ["C", "2i", 0.2946, 0.2673, 0.5169], ["C", "2i", 0.4252, 0.568, 0.6911], ["H", "2i", 0.0269, 0.7737, 0.2597], ["H", "2i", 0.1192, 0.7076, 0.0122], ["H", "2i", 0.1331, 0.484, 0.3137], ["H", "2i", 0.1428, 0.2221, 0.2105], ["H", "2i", 0.1404, 0.9675, 0.1091], ["H", "2i", 0.1641, 0.6903, 0.5604], ["H", "2i", 0.1851, 0.7356, 0.8662], ["H", "2i", 0.1914, 0.9957, 0.9596], ["H", "2i", 0.1997, 0.2486, 0.0614], ["H", "2i", 0.2334, 0.5024, 0.1773], ["H", "2i", 0.3288, 0.0636, 0.4347], ["H", "2i", 0.3553, 0.374, 0.9045], ["H", "2i", 0.4608, 0.3299, 0.5824], ["H", "2i", 0.4226, 0.6643, 0.0572], ["H", "2i", 0.439, 0.6798, 0.7439], ["H", "2i", 0.4655, 0.5271, 0.774], ["H", "2i", 0.4666, 0.4302, 0.3685], ["O", "2i", 0.1078, 0.7079, 0.2665], ["O", "2i", 0.1909, 0.4749, 0.9073], ["O", "2i", 0.212, 0.4819, 0.5957], ["N", "2i", 0.0899, 0.117, 0.7334], ["N", "2i", 0.4256, 0.3031, 0.8807], ["S", "2i", 0.3891, 0.0247, 0.7514]], "relaxed_in": "r²SCAN+rVV10", "starting_structure": "a measured one from the Crystallography Open Database"}, "values": {"electron_mass_mₑ": 10, "electron_masses_by_direction_mₑ": {"at 19° from the normal to the ac plane": 5.5, "at 23° from [1−11]": 16, "at 15° from [10−1]": 22}, "electron_density_of_states_mass_mₑ": 9.8, "effective_density_of_conduction_states_at_300_K_per_cm3": 7.6e+20, "conduction_bottom_at": "zone-boundary point k = (−0.5, 0.5, 0.5)", "distance_to_the_next_conduction_band_eV": 0.0, "hole_mass_mₑ": 7.0, "hole_masses_by_direction_mₑ": {"at 18° from the normal to the ac plane": 2.9, "at 2° from c": 12, "at 22° from [1−10]": "over 50"}, "hole_density_of_states_mass_mₑ": 8.3, "effective_density_of_valence_states_at_300_K_per_cm3": 6e+20, "valence_top_at": "zone-boundary point k = (0, 0, 0.5)", "distance_to_the_next_valence_band_eV": 0.02}, "ground_state": {"method": "r²SCAN+rVV10", "program": "dft", "energy_above_hull_meV_per_atom": 153, "magnetic_order": "none"}, "notes_on_the_results": {"notes": ["The valence band comes within 0.02 eV of its top at the zone-boundary point k = (−0.5, 0.5, 0.5) too.", "Holes, whose edge lies at the zone-boundary point k = (0, 0, 0.5): 2.93 mₑ at 18° from the normal to the ac plane, 12.0 at 2° from c and 310 at 22° from [1−10], with a harmonic mean of 7.02. Their band comes within 0.02 eV of that edge at the zone-boundary point k = (−0.5, 0.5, 0.5), where the gap counts as direct. Their density-of-states mass, with all bands and valleys, is 8.31 mₑ. At the edge's own wavevector, the next band lies 0.15 eV lower. Among the states within 0.1 eV of the edge, that vertical distance falls to about 0.02 eV."], "on_the_method": {"known_error": "We have no test on crystals of molecules or on bands as narrow as its electrons' and holes', whose masses depend strongly on the functional, and whose real carriers often hop as small polarons."}}, "run_times": {"this_property": ["r²SCAN+rVV10 single point with band energies, 5 runs (72 atoms, 16 k-points): from 10 s (bands at 50 k-points) to 99 s (bands at 320 k-points) on 16 vCPUs, summing to 5.1 min.", "BoltzTraP2, band interpolation and Boltzmann transport (72 atoms, 7 bands, 414 irreducible k-points): 5 s on 4 vCPUs (AMD EPYC).", "Together these used 82 vCPU-minutes."]}}